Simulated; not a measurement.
{"formula": "Mg2IrZn6", "space_group": "P4_2/mnm", "property": "optical response and colour of a metal", "method": {"name": "r²SCAN", "program": "dft", "known_error": "In our tests on 21 metals, its reflectance near 633 nm missed the measured one by 4 percentage points in the median, but by 19 to 28 in copper, TiN and AuAl₂, and in an earlier test by 38 in VN."}, "notes": ["The spectrum is that of independent particles, without local fields or spin–orbit coupling. The free electrons' damping isn't calculated, but taken as 0.1 eV. The transitions between bands are smeared by 0.1 eV, and their lifetimes, which would smooth peaks and dips, are left out.", "A reflectance is a flat surface's at normal incidence, and the colour is that of its mirror reflection in daylight. They and ε are means over polarisations. The film is free-standing and has that mean ε, and the sunlight is AM1.5G. The sphere is far smaller than the wavelength, and a value for a range is a mean over photon energy. The dip is the lowest clear local minimum from 390 to 750 nm, and its place is only rough.", "The lowest plasmon is taken as the first energy at which ε₁ rises through zero with an ε₂ under 2, or under 5 if that zero is sharp. The strongest peak of energy loss can lie far higher. Over 8 eV ε₁ often grazes zero, so the plasmon can be many eV wide, and another zero could have counted. Its energy hasn't been tested against measurement."], "values": {"unscreened_plasma_energy_of_free_electrons_eV": 5.64, "least_unscreened_plasma_energy_over_polarisations_eV": 5.4, "polarisation_of_plasmon_and_onset": "along c", "lowest_plasmon_eV": 14.31, "interband_onset_eV": null, "reflectance_percent": {"450 nm": 58, "550 nm": 66, "633 nm": 71, "650 nm": 71}, "permittivity_at_633_nm": {"ε1": -16, "ε2": 23}, "dip_in_reflectance": {"wavelength_nm": 430, "reflectance_percent": 58}, "interband_ε2": {"0.5 eV": 103, "0.75 eV": 59, "1 eV": 39, "1.25 eV": 38, "1.5 eV": 34, "2 eV": 21, "3 eV": 16, "5 eV": 5.2}, "plasmonic_quality_−ε1/ε2_at_633_nm": 0.68, "colour_CIELAB": {"L*": 85, "a*": 2, "b*": 7, "C*": 7}, "sunlight_absorbed_by_an_opaque_piece_percent": 29, "daylight_through_a_10_nm_film_percent": 22, "width_of_hyperbolic_range_eV": 0.0, "absorption_of_a_small_sphere_in_water_um2_per_um3": {"400 to 700 nm": 14, "700 to 1350 nm": 3.3}, "mean_interband_ε2_from_800_to_2500_nm": 50}, "structure": {"cell": {"a": 8.264, "c": 3.878}, "sites": [["Mg", "4f", 0.3378, 0.3378, 0], ["Ir", "2a", 0, 0, 0], ["Zn", "4g", 0.3363, 0.6637, 0], ["Zn", "8i", 0.0045, 0.664, 0]], "relaxed_in": "r²SCAN", "starting_structure": "a calculated one from the Alexandria database"}, "ground_state": {"method": "r²SCAN", "program": "dft", "energy_above_hull_meV_per_atom": 118, "magnetic_order": "none"}, "notes_on_the_results": {"notes": ["The free electrons' plasma energy is 5.64 eV (5.4 across c and 6.1 along c). The plasmon is given for light polarised along c, where the crystal conducts best. With the transitions between bands, the lowest plasmon lies at 14.31 eV, where that polarisation's ε₁ rises through zero and ε₂, with the free electrons' part, is 0.81.", "For light polarised along c, the ε₂ of the transitions between bands is already over 1 at 0.3 eV, the lowest energy that is looked at, so no onset is given. A clear window, in which it stays under 1 just above the plasmon, is looked for only where the plasmon lies under 5 eV.", "At 633 nm, depending on the polarisation, it reflects 69% across c and 73% along c, a contrast of 4 points.", "The absorption of a small sphere of it in water has no strong, clear peak between 0.5 and 5 eV, but rises to 83 μm² per μm³ by 5 eV. The sphere's plasmon needs ε₁ near −3.5 and a small ε₂."]}, "run_times": {"this_property": ["r²SCAN single point with independent-particle optics (18 atoms, 216 k-points, 203 bands, k·p interpolation between the k-points): 3.8 min on 4 vCPUs (Intel Xeon)."]}}